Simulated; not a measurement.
{"formula": "MgGa2VO6", "space_group": "P1", "property": "orbital make-up of the electronic states", "method": {"name": "r²SCAN+U (U = 1 eV on V), with Löwdin's projections of the states", "program": "our DFT code", "known_error": "In our tests on eleven compounds of Cr to Ni, VASP's U, which acts on other orbitals than our DFT code's, gave the d states 1 to 9 points more of the valence edge, in one made the lowest empty state another band's, and moved the d states' centre up by up to 0.4 eV and the anion's p down by up to 0.6 in the five where those were compared, while another choice of orbitals often changes a share by 10 to 60% of itself."}, "notes": ["Our DFT code projects the states on free atoms' orbitals, made orthogonal by Löwdin's method, and our own script averages over energy, so counts and shares are approximate.", "A shell's centre is the mean energy of the middle 80% of its filled states, over all its element's atoms, and its marks are the means around their 10% and 90% points. Its count includes its share of the bonds, so a formally empty shell has one too.", "What a shell has below the lowest energy that is counted, as in the 2s bands of N, O and F, is left out, so its count can be short.", "Energies are from the valence-band top, and states are counted down to −12 eV, or −17 for Ga 4s. A shell may have gaps between its marks, so its centre is a mean and needn't be a level. Weight in a distant band can pull a mark far out, and the centre too.", "The U lowers the filled states of the shell that it acts on and raises the empty ones, so these figures depend on its size.", "The shares of the highest filled and the lowest empty state are means over any states that are degenerate with them. Those within 0.3 eV can differ, since a flatter band nearby can outweigh that state.", "The rest of the states lies in shells that aren't named, such as most elements' outer s, or in no orbital, as between the atoms. Most metals' empty p shells aren't projected on, so their neighbours' counts and shares take in part of that weight.", "The remaining notes are on the crystal's structure and ground state.", "r²SCAN+U can choose the wrong magnetic order, or give one to a crystal that really has none.", "A U can give moments to a compound with one d electron that really has none, as it does the metal SrVO₃, and VO₂, whose ions really pair."], "caution": "The crystal's structure or ground state is in some doubt; see the notes after the results.", "values": {"filled_shells": {"Ga 4s": {"electrons_per_atom": 0.5, "centre_eV": -6.85, "lower_mark_eV": -8.0, "upper_mark_eV": -3.7}, "Ga 4p": {"electrons_per_atom": 0.7, "centre_eV": -4.9, "lower_mark_eV": -6.5, "upper_mark_eV": -2.7}, "V 3d": {"electrons_per_atom": 2.9, "centre_eV": -3.36, "lower_mark_eV": -6.2, "upper_mark_eV": -0.1}, "O 2p": {"electrons_per_atom": 5.0, "centre_eV": -3.52, "lower_mark_eV": -6.2, "upper_mark_eV": -1.7}}, "shares_within_0.3_eV_of_the_valence_band_top_percent": {"V 3d": 67, "O 2p": 28, "Ga 4p": 1, "Ga 4s": 1, "the rest": 2}, "shares_within_0.3_eV_of_the_conduction_band_bottom_percent": {"V 3d": 78, "O 2p": 16, "Ga 4s": 2, "Ga 4p": 1, "the rest": 2}, "shares_of_the_highest_filled_state_percent": {"V 3d": 66, "O 2p": 31, "Ga 4p": 1, "Ga 4s": 1, "the rest": 2}, "shares_of_the_lowest_empty_state_percent": {"V 3d": 79, "O 2p": 12, "Ga 4s": 5, "Ga 4p": 1, "the rest": 3}, "other_spins_edge_below_the_valence_band_top_eV": 1.39, "other_spins_edge_above_the_conduction_band_bottom_eV": 0.76, "top_and_bottom_have_opposite_spins": false}, "structure": {"cell": {"a": 4.941, "b": 5.034, "c": 5.33, "alpha": 62.17, "beta": 89.59, "gamma": 60.98}, "sites": [["Mg", "1a", 0, 0, 0], ["Ga", "1a", 0.2962, 0.4176, 0.8699], ["Ga", "1a", 0.7804, 0.4417, 0.359], ["V", "1a", 0.496, 0.0052, 0.4866], ["O", "1a", 0.1, 0.4988, 0.1861], ["O", "1a", 0.2354, 0.8952, 0.6829], ["O", "1a", 0.4109, 0.912, 0.1849], ["O", "1a", 0.5957, 0.2131, 0.6777], ["O", "1a", 0.6891, 0.2236, 0.1905], ["O", "1a", 0.8955, 0.5395, 0.6672]], "relaxed_in": "r²SCAN+U (U = 1 eV on V)", "starting_structure": "a calculated one from the Alexandria database"}, "ground_state": {"method": "r²SCAN+U", "program": "our DFT code", "energy_above_hull_meV_per_atom": 63, "magnetic_order": "ferromagnetic", "kind_of_order_is_decided_in_this_method": false}, "notes_on_the_results": {"notes": ["The remaining notes are on the crystal's structure and ground state.", "The magnetic order is undecided, since the lowest states are too close to rank with confidence.", "The gap depends on the order: in r²SCAN+U and on the same k-points, another state, with opposed spins and no net moment, has a gap that is 0.12 eV wider.", "The electrons with a U may settle in several states, and this is the lowest that a search found in this cell."]}, "run_times": {"this_property": ["Our DFT code, r²SCAN+U single point with density of states (10 atoms, 252 k-points, 2,520-point k-mesh for the density of states, spin-polarised): 1.7 min on 16 vCPUs (AMD EPYC)."]}}